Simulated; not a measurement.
{"material": "amorphous SiO₂/largely crystalline HfO₂ with an oxide layer of 50% Nd and 50% P", "family": "dipole layers between amorphous silica and largely crystalline hafnia", "design": {"dopant": "Nd", "codopant": "P", "share": 50}, "added_cations_1e14_per_cm2": {"Nd": 3.63, "P": 3.63}, "method": "Learned potentials made this structure. NEP89 quenched the two films, and PET-MAD relaxed them, and then, with every mass set to 25 u, melted the middle of the stack at 5000 K, held it at 3200 K for 4.5 ps, cooled it to 1400 K in 9 ps and then to 100 K, and relaxed it. r²SCAN in our DFT code at 500 eV (PAW, Γ point, dipole correction) then relaxed it for up to 12 steps, towards 0.12 eV/Å. Atoms tagged 0 stayed where the potentials put them, and those tagged 2 moved as one body. The undoped stacks' and crystalline oxides' values were calculated beforehand in our DFT code, with the same PAW files. A threshold shift is the vacuum step of a blank, which is the same stack with a layer of HfO₂, less this stack's. The learned potential is poor for open 4f shells, so it melted La in place of Nd, and only the DFT relaxation tells the two apart. There Nd is trivalent, with its 4f electrons held in the core, so their levels are left out of the gap. In trials with P alone, no chain of bonds joined the silica to the hafnia in 3 of 16 cells. The shift of such a cell is that of two separate faces with the oxide between them, and not of a bonded gate stack.", "check_against_measurements": "This method missed its check: for six elements, differences between mean shifts were 0.32 V off, where 0.25 was allowed and predicting no change gives 0.44. That supports a large change's direction, and not its size. The other quantities are unchecked. No measured shift was compared for Nd. No measured shift was compared for P.", "limits": "There is no silicon channel, gate metal or fixed charge, and the layer was put at the interface by hand. The potentials have no explicit long-range electrostatics. PET-MAD's energies favour large dipoles more than r²SCAN's do, so it probably exaggerates differences between layers. The slab's free faces can set its gap. The melt's height is fixed by an assumed volume for each oxide, which the added thickness mostly repeats.", "note": "This is one small glass. Its step scatters from glass to glass by 0.6 to 1.2 V, depending on the layer, so only the mean of many is a prediction. A state's shares are as our DFT code divides it among the atoms, and another division would give other shares.", "caution": "Some of these results are doubtful; see the notes after them.", "zero_of_the_shifts": "The blank only adds HfO₂ to HfO₂, which should shift nothing, yet its vacuum step lies 0.26 ± 0.05 V from that of the stack with no layer, for an unknown cause. So the zero of these shifts is unsure by about that much, and those from the blank were mostly more negative than the measured ones.", "threshold_shift_of_all_cells_V": {"mean": -0.519, "standard_error": 0.081, "cells": 128, "mean_from_the_stack_with_no_layer": -0.254}, "r2SCAN": {"vacuum_step_hafnia_less_silica_eV": -1.538, "slab_gap_eV": 4.103, "highest_filled_state_shares": {"O": 0.94, "Si": 0.0, "Hf": 0.0, "Nd": 0.06, "P": 0.0}, "lowest_empty_state_shares": {"O": 0.4, "Si": 0.0, "Hf": 0.59, "Nd": 0.0, "P": 0.0}, "threshold_shift_V": 0.77, "largest_force_left_eV_per_angstrom": 0.083, "dopants": {"Nd": {"effective_coordination_number": 5.71, "oxygen_bond_angstrom": 2.37, "share_of_its_oxygens_on_Si": 0.05, "share_of_its_oxygens_on_Hf": 0.63}, "P": {"effective_coordination_number": 3.89, "oxygen_bond_angstrom": 1.536, "share_of_its_oxygens_on_Si": 0.07, "share_of_its_oxygens_on_Hf": 0.6}}, "Si_O_Si_bridges": 47, "oxygens_on_one_Si": 2, "O_O_bonds": 0}, "structure_from_the_learned_potentials": {"cell_angstrom": [10.5, 10.5, 30.0], "elements": "O Si Si O O Si Si O O Si O O O O O O Si Si O O O O O Si O O O O O Si O O Si Si Si O O O O O Si O Si O O Si O Si O O O O O O Si Si Si O Si O Si O O O O O Si Si Si O O O O O Hf O O O O O Hf O Hf O Hf O O O O Hf O O O O O Hf O Hf Hf O Hf O O Hf Hf O O O O Hf O O Hf O O Hf Hf O Hf Hf O Hf Hf O O O Hf O O O O Hf O Hf O O Hf Hf O O O O O O Nd P O Nd O O O O O O O P O O O O O Nd P O Nd O P O", "tags": "100010010110110111110011000011111010011100101100100110011100101100100111222212212121221211222221122221211212112212211212111111212112211222111111111111111111111111111111", "positions_angstrom": [[1.47, 3.384, 10.717], [0.858, 0.258, 6.624], [0.683, 7.931, 6.276], [0.767, 7.976, 7.907], [7.917, 3.284, 13.118], [5.648, 7.048, 6.531], [1.409, 3.101, 6.689], [4.17, 6.576, 12.469], [6.904, 7.275, 5.479], [3.478, 0.966, 11.675], [0.043, 9.63, 12.096], [8.52, 2.298, 8.152], [5.077, 0.451, 11.622], [7.186, 5.294, 14.703], [2.857, 6.079, 7.996], [2.651, 10.198, 12.28], [2.599, 6.282, 12.139], [6.683, 4.084, 13.818], [9.062, 7.735, 11.192], [1.835, 8.842, 10.249], [10.346, 3.455, 6.431], [1.143, 9.414, 5.742], [2.063, 5.343, 16.512], [9.277, 9.324, 11.083], [4.306, 6.373, 5.875], [8.108, 4.556, 6.93], [7.948, 8.412, 7.563], [8.141, 2.042, 5.679], [7.878, 10.142, 11.418], [7.762, 2.661, 9.539], [5.074, 8.422, 17.204], [2.393, 6.05, 10.538], [5.41, 5.851, 11.688], [8.178, 8.204, 5.943], [6.449, 0.143, 10.718], [1.36, 10.481, 8.147], [1.685, 6.778, 5.748], [3.113, 1.419, 10.133], [6.226, 9.507, 9.551], [1.784, 7.627, 12.572], [8.206, 0.493, 6.232], [6.148, 6.028, 7.679], [9.153, 3.615, 12.12], [6.993, 0.261, 7.327], [2.142, 4.874, 12.847], [1.568, 9.074, 11.849], [1.627, 2.932, 8.276], [8.802, 3.104, 6.755], [9.908, 9.591, 9.603], [5.395, 8.51, 7.26], [6.852, 3.969, 9.181], [6.719, 1.543, 9.993], [4.908, 5.901, 10.118], [9.749, 0.4, 6.746], [2.838, 5.842, 6.402], [2.491, 2.834, 9.606], [8.313, 6.35, 10.92], [5.675, 4.479, 12.563], [6.639, 9.308, 7.996], [1.596, 1.596, 6.056], [1.659, 3.398, 12.315], [2.412, 4.269, 6.116], [8.279, 6.049, 9.306], [2.85, 2.247, 12.582], [9.667, 7.594, 5.753], [8.064, 9.692, 5.238], [3.47, 5.531, 9.434], [0.899, 9.18, 8.998], [7.376, 5.182, 8.248], [8.871, 2.839, 10.712], [0.099, 3.201, 12.798], [3.659, 3.916, 9.37], [4.632, 6.533, 22.951], [4.302, 8.283, 24.762], [3.153, 10.033, 24.336], [7.11, 4.783, 24.716], [8.55, 1.231, 21.025], [9.555, 8.286, 24.759], [7.153, 10.037, 22.756], [0.928, 3.098, 19.016], [0.489, 1.283, 23.23], [0.869, 8.306, 21.054], [5.746, 4.782, 23.238], [10.309, 9.562, 16.469], [3.156, 3.033, 24.334], [1.858, 4.789, 24.712], [8.823, 3.016, 19.271], [7.159, 6.527, 22.754], [3.626, 2.94, 16.048], [7.482, 9.97, 20.642], [4.629, 3.033, 22.943], [4.628, 10.036, 22.952], [9.88, 6.537, 22.946], [1.857, 1.283, 24.702], [9.554, 4.789, 24.762], [2.166, 10.013, 20.542], [3.573, 10.122, 18.88], [8.409, 6.534, 24.339], [5.744, 1.286, 23.241], [9.552, 1.279, 24.758], [8.407, 3.034, 24.344], [3.845, 6.856, 15.811], [1.904, 3.037, 22.75], [2.205, 3.052, 20.637], [4.862, 4.723, 19.295], [7.159, 3.034, 22.758], [3.341, 1.346, 20.708], [9.88, 3.037, 22.954], [0.822, 1.342, 21.083], [2.023, 3.48, 17.213], [9.873, 10.034, 22.941], [7.113, 8.283, 24.708], [9.942, 1.28, 19.514], [1.904, 10.03, 22.749], [1.908, 6.533, 22.75], [7.415, 3.006, 20.734], [7.406, 6.508, 20.594], [4.298, 1.288, 24.762], [4.888, 8.436, 19.25], [3.156, 6.532, 24.337], [5.926, 6.53, 19.092], [4.873, 1.282, 19.312], [1.977, 6.554, 20.647], [0.785, 6.205, 19.094], [0.761, 4.701, 21.132], [3.444, 3.09, 18.741], [0.494, 4.788, 23.235], [5.448, 4.308, 17.095], [1.86, 8.285, 24.706], [9.232, 1.956, 15.155], [0.929, 10.29, 19.011], [8.407, 10.033, 24.338], [7.11, 1.288, 24.717], [9.903, 4.709, 19.508], [5.987, 8.318, 21.034], [4.3, 4.779, 24.757], [0.493, 8.287, 23.231], [5.742, 8.285, 23.238], [3.538, 6.251, 18.297], [6.005, 1.252, 21.072], [5.99, 4.811, 21.06], [8.716, 10.254, 18.977], [6.098, 10.105, 19.119], [9.694, 1.511, 17.467], [8.174, 10.359, 16.519], [5.15, 2.992, 16.306], [5.534, 1.717, 17.078], [7.003, 6.381, 16.645], [8.097, 8.228, 17.1], [3.296, 4.866, 20.61], [3.668, 9.344, 15.289], [1.929, 7.796, 17.167], [6.845, 6.574, 11.58], [1.175, 1.976, 16.092], [8.498, 8.188, 20.579], [4.656, 8.301, 15.712], [5.904, 8.05, 14.937], [5.876, 3.032, 14.907], [8.552, 4.822, 21.03], [10.338, 3.841, 16.72], [8.562, 6.046, 18.794], [1.872, 10.161, 16.671], [10.121, 2.384, 16.264], [9.129, 5.199, 11.726], [9.953, 8.17, 18.534], [5.991, 3.037, 19.306], [2.8, 6.586, 16.984], [3.286, 8.129, 20.426]]}, "structure_after_r2SCAN": {"cell_angstrom": [10.5, 10.5, 30.0], "elements": "O Si Si O O Si Si O O Si O O O O O O Si Si O O O O O Si O O O O O Si O O Si Si Si O O O O O Si O Si O O Si O Si O O O O O O Si Si Si O Si O Si O O O O O Si Si Si O O O O O Hf O O O O O Hf O Hf O Hf O O O O Hf O O O O O Hf O Hf Hf O Hf O O Hf Hf O O O O Hf O O Hf O O Hf Hf O Hf Hf O Hf Hf O O O Hf O O O O Hf O Hf O O Hf Hf O O O O O O Nd P O Nd O O O O O O O P O O O O O Nd P O Nd O P O", "tags": "100010010110110111110011000011111010011100101100100110011100101100100111222212212121221211222221122221211212112212211212111111212112211222111111111111111111111111111111", "positions_angstrom": [[1.558, 3.413, 10.695], [0.858, 0.258, 6.624], [0.683, 7.931, 6.276], [0.767, 7.976, 7.907], [7.972, 3.244, 12.965], [5.648, 7.048, 6.531], [1.409, 3.101, 6.689], [4.235, 6.584, 12.41], [6.904, 7.275, 5.479], [3.524, 0.973, 11.639], [0.081, 9.613, 12.112], [8.52, 2.298, 8.152], [5.118, 0.454, 11.623], [7.228, 5.307, 14.433], [2.857, 6.079, 7.996], [2.68, 10.203, 12.206], [2.659, 6.287, 12.128], [6.732, 4.093, 13.569], [9.134, 7.738, 11.158], [1.836, 8.805, 10.235], [10.346, 3.455, 6.431], [1.143, 9.414, 5.742], [1.958, 5.468, 16.174], [9.316, 9.328, 11.09], [4.306, 6.373, 5.875], [8.108, 4.556, 6.93], [7.948, 8.412, 7.563], [8.141, 2.042, 5.679], [7.909, 10.119, 11.455], [7.795, 2.68, 9.539], [5.18, 8.389, 16.748], [2.421, 6.04, 10.537], [5.457, 5.901, 11.571], [8.178, 8.204, 5.943], [6.495, 0.14, 10.734], [1.36, 10.481, 8.147], [1.685, 6.778, 5.748], [3.176, 1.43, 10.097], [6.265, 9.52, 9.557], [1.85, 7.632, 12.581], [8.206, 0.493, 6.232], [6.148, 6.028, 7.679], [9.239, 3.636, 12.034], [6.993, 0.261, 7.327], [2.232, 4.879, 12.85], [1.601, 9.06, 11.83], [1.627, 2.932, 8.276], [8.802, 3.104, 6.755], [9.926, 9.628, 9.613], [5.395, 8.51, 7.26], [6.852, 3.969, 9.181], [6.794, 1.549, 10.047], [4.923, 5.981, 10.027], [9.749, 0.4, 6.746], [2.838, 5.842, 6.402], [2.547, 2.843, 9.57], [8.359, 6.372, 10.878], [5.733, 4.464, 12.311], [6.639, 9.308, 7.996], [1.596, 1.596, 6.056], [1.743, 3.42, 12.287], [2.412, 4.269, 6.116], [8.309, 6.048, 9.273], [2.904, 2.244, 12.553], [9.667, 7.594, 5.753], [8.064, 9.692, 5.238], [3.481, 5.544, 9.412], [0.899, 9.18, 8.998], [7.376, 5.182, 8.248], [8.984, 2.878, 10.62], [0.175, 3.257, 12.735], [3.706, 3.934, 9.329], [4.672, 6.608, 22.439], [4.342, 8.358, 24.25], [3.193, 10.108, 23.824], [7.151, 4.858, 24.204], [8.574, 1.304, 20.487], [9.595, 8.361, 24.248], [7.193, 10.112, 22.245], [0.87, 3.203, 18.48], [0.53, 1.358, 22.718], [0.883, 8.393, 20.549], [5.786, 4.857, 22.726], [10.437, 9.622, 16.036], [3.196, 3.108, 23.822], [1.898, 4.864, 24.2], [8.798, 3.123, 18.76], [7.199, 6.602, 22.243], [3.59, 3.174, 15.524], [7.502, 10.051, 20.109], [4.669, 3.108, 22.431], [4.668, 10.111, 22.44], [9.921, 6.612, 22.435], [1.897, 1.358, 24.19], [9.594, 4.864, 24.251], [2.151, 10.088, 20.044], [3.549, 10.161, 18.348], [8.449, 6.608, 23.828], [5.784, 1.36, 22.729], [9.592, 1.354, 24.246], [8.448, 3.109, 23.833], [3.767, 6.918, 15.421], [1.944, 3.112, 22.238], [2.18, 3.127, 20.112], [4.846, 4.798, 18.835], [7.2, 3.109, 22.246], [3.334, 1.416, 20.184], [9.92, 3.112, 22.442], [0.813, 1.436, 20.555], [1.973, 3.548, 16.697], [9.914, 10.108, 22.429], [7.153, 8.358, 24.196], [9.925, 1.364, 18.955], [1.944, 10.105, 22.237], [1.948, 6.608, 22.238], [7.415, 3.074, 20.225], [7.427, 6.593, 20.091], [4.338, 1.363, 24.25], [4.887, 8.486, 18.786], [3.196, 6.607, 23.826], [5.925, 6.59, 18.608], [4.865, 1.337, 18.81], [1.996, 6.641, 20.137], [0.744, 6.318, 18.637], [0.78, 4.769, 20.629], [3.376, 3.203, 18.245], [0.535, 4.862, 22.723], [5.424, 4.402, 16.685], [1.901, 8.36, 24.195], [9.475, 1.649, 14.523], [0.917, 10.371, 18.509], [8.448, 10.108, 23.826], [7.15, 1.362, 24.205], [9.883, 4.81, 19.048], [6.02, 8.37, 20.537], [4.341, 4.854, 24.245], [0.534, 8.362, 22.72], [5.782, 8.36, 22.726], [3.503, 6.397, 17.921], [6.036, 1.313, 20.571], [6.017, 4.892, 20.562], [8.703, 10.336, 18.416], [6.066, 10.158, 18.64], [9.602, 1.638, 16.908], [8.386, 10.346, 15.902], [5.079, 3.099, 15.907], [5.315, 1.797, 16.688], [6.978, 6.494, 16.277], [8.227, 8.241, 16.528], [3.296, 4.935, 20.147], [3.752, 9.411, 14.919], [1.903, 7.918, 16.804], [6.883, 6.637, 11.498], [1.281, 1.856, 15.709], [8.519, 8.272, 20.036], [4.68, 8.296, 15.281], [5.875, 7.961, 14.466], [5.91, 3.026, 14.591], [8.57, 4.91, 20.562], [10.425, 3.775, 15.892], [8.538, 6.116, 18.29], [2.023, 10.2, 16.318], [10.223, 2.274, 15.647], [9.167, 5.224, 11.686], [9.964, 8.264, 18.011], [5.947, 3.1, 18.85], [2.74, 6.69, 16.609], [3.304, 8.232, 19.985]]}, "notes_on_the_results": {"known_limit": "Where our DFT code holds a lanthanide's 4f shell in the core, it uses pslibrary's PAW files with an added f projector. That projector was set by agreement with VASP, so a repeat in VASP isn't wholly independent. "}, "run_times": ["melt and quench of 2 cells with the learned potential PET-MAD, 64 runs (168 atoms): 2,090 to 5,038 s each on 4 vCPUs (AMD EPYC, Intel Xeon).", "r²SCAN relaxation in our DFT code, 128 runs (168 atoms): 156 to 801 s each on 16 vCPUs (AMD EPYC, Intel Xeon).", "HSE06 single point in our DFT code, 4 runs (168 atoms): 459 to 855 s each on 16 vCPUs (AMD EPYC, Intel Xeon)."]}